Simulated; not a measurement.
{"formula": "AsTe", "space_group": "P-3m1", "property": "orbital make-up of the electronic states", "method": {"name": "r²SCAN+rVV10, with Löwdin's projections of the states", "program": "our DFT code", "known_error": "In our tests on 61 crystals, our DFT code and VASP agreed within 0.05 eV on a centre and 1 point on a share nine times in ten, but another choice of orbitals often changes a share by 10 to 60% of itself, and typically moves a centre by 0.1 eV, or by 0.3 for an early metal's d and 0.7 for a metal's p."}, "notes": ["Our DFT code projects the states on free atoms' orbitals, made orthogonal by Löwdin's method, and our own script averages over energy, so counts and shares are approximate.", "A shell's centre is the mean energy of the middle 80% of its filled states, over all its element's atoms, and its marks are the means around their 10% and 90% points. Its count includes its share of the bonds, so a formally empty shell has one too.", "Energies are from the Fermi level, and states are counted down to −17 eV. A shell may have gaps between its marks, so its centre is a mean and needn't be a level. Weight in a distant band can pull a mark far out, and the centre too.", "Densities of states are of both spins, and are converged to about 5%, except beside narrow peaks and in dips. Those at the Fermi level are averaged over about 0.1 eV, so beside a steep edge they take in its tail.", "The rest of the states lies in shells that aren't named, such as most elements' outer s, or in no orbital, as between the atoms.", "These states are calculated without spin–orbit coupling, which would split Te 5p."], "structure": {"cell": {"a": 4.015, "c": 22.976}, "sites": [["As", "2c", 0, 0, 0.1373], ["As", "2d", "1/3", "2/3", 0.2993], ["As", "2d", "1/3", "2/3", 0.5265], ["Te", "2c", 0, 0, 0.369], ["Te", "2d", "1/3", "2/3", 0.0675], ["Te", "2d", "1/3", "2/3", 0.7819]], "relaxed_in": "r²SCAN+rVV10", "starting_structure": "a calculated one from the Alexandria database"}, "values": {"filled_shells": {"As 4s": {"electrons_per_atom": 1.9, "centre_eV": -11.15, "lower_mark_eV": -14.0, "upper_mark_eV": -4.0}, "As 4p": {"electrons_per_atom": 3.1, "centre_eV": -4.34, "lower_mark_eV": -9.6, "upper_mark_eV": -1.9}, "Te 5s": {"electrons_per_atom": 1.9, "centre_eV": -11.62, "lower_mark_eV": -13.9, "upper_mark_eV": -7.0}, "Te 5p": {"electrons_per_atom": 4.1, "centre_eV": -3.29, "lower_mark_eV": -7.3, "upper_mark_eV": -1.1}}, "states_at_the_fermi_level_per_eV_per_atom": 0.043, "mean_states_per_eV_per_atom_in_ranges_from_the_fermi_level": {"−1.5 to 0 eV": 0.41, "−0.3 to 0 eV": 0.041, "0 to 0.3 eV": 0.12, "0 to 1.5 eV": 0.58}, "shares_at_the_fermi_level_percent": {"As 4p": 53, "Te 5p": 33, "As 4s": 5, "Te 5s": 5, "the rest": 3}, "states_at_the_fermi_level_per_eV_per_atom_of_its_element": {"As 4s": 0.005, "As 4p": 0.046, "Te 5s": 0.004, "Te 5p": 0.029}}, "ground_state": {"method": "r²SCAN+rVV10", "program": "our DFT code", "energy_above_hull_meV_per_atom": 37, "magnetic_order": "none"}, "notes_on_the_results": {"notes": ["Within 1.5 eV of the Fermi level the density of states, per eV and atom and averaged over about 0.1 eV, is highest (0.83) at −1.20 eV. It stays above half of that from −2.12 to −0.73 eV, which reaches beyond those 1.5 eV. Within 1.5 eV of the Fermi level it is lowest (0.033) at −0.10 eV."]}, "run_times": {"this_property": ["Our DFT code, r²SCAN+rVV10 single point with density of states (12 atoms, 300 k-points, 1,083-point k-mesh for the density of states): 30 s on 16 vCPUs (AMD EPYC)."]}}